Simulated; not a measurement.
{"material": "amorphous SiO₂/largely crystalline HfO₂ with an oxide layer of 75% Na and 25% Tb", "family": "dipole layers between amorphous silica and largely crystalline hafnia", "design": {"dopant": "Na", "codopant": "Tb", "share": 25}, "added_cations_1e14_per_cm2": {"Na": 5.44, "Tb": 1.81}, "method": "Learned potentials made this structure. NEP89 quenched the two films, and PET-MAD relaxed them, and then, with every mass set to 25 u, melted the middle of the stack at 5000 K, held it at 3200 K for 4.5 ps, cooled it to 1400 K in 9 ps and then to 100 K, and relaxed it. r²SCAN in our DFT code at 500 eV (PAW, Γ point, dipole correction) then relaxed it for up to 12 steps, towards 0.12 eV/Å. Atoms tagged 0 stayed where the potentials put them, and those tagged 2 moved as one body. The undoped stacks' and crystalline oxides' values were calculated beforehand in our DFT code, with the same PAW files. A threshold shift is the vacuum step of a blank, which is the same stack with a layer of HfO₂, less this stack's. The learned potential is poor for open 4f shells, so it melted Y in place of Tb, and only the DFT relaxation tells the two apart. There Tb is trivalent, with its 4f electrons held in the core, so their levels are left out of the gap.", "check_against_measurements": "This method missed its check: for six elements, differences between mean shifts were 0.32 V off, where 0.25 was allowed and predicting no change gives 0.44. That supports a large change's direction, and not its size. The other quantities are unchecked. No measured shift was compared for Na. No measured shift was compared for Tb.", "limits": "There is no silicon channel, gate metal or fixed charge, and the layer was put at the interface by hand. The potentials have no explicit long-range electrostatics. PET-MAD's energies favour large dipoles more than r²SCAN's do, so it probably exaggerates differences between layers. The slab's free faces can set its gap. The melt's height is fixed by an assumed volume for each oxide, which the added thickness mostly repeats.", "note": "This is one small glass. Its step scatters from glass to glass by 0.6 to 1.2 V, depending on the layer, so only the mean of many is a prediction. A state's shares are as our DFT code divides it among the atoms, and another division would give other shares.", "caution": "Some of these results are doubtful; see the notes after them.", "zero_of_the_shifts": "The blank only adds HfO₂ to HfO₂, which should shift nothing, yet its vacuum step lies 0.26 ± 0.05 V from that of the stack with no layer, for an unknown cause. So the zero of these shifts is unsure by about that much, and those from the blank were mostly more negative than the measured ones.", "threshold_shift_of_all_cells_V": {"mean": -1.317, "standard_error": 0.083, "cells": 126, "mean_from_the_stack_with_no_layer": -1.059}, "r2SCAN": {"vacuum_step_hafnia_less_silica_eV": -1.047, "slab_gap_eV": 4.161, "highest_filled_state_shares": {"O": 0.93, "Si": 0.0, "Hf": 0.06, "Na": 0.01, "Tb": 0.0}, "lowest_empty_state_shares": {"O": 0.5, "Si": 0.03, "Hf": 0.4, "Na": 0.06, "Tb": 0.02}, "threshold_shift_V": 0.04, "largest_force_left_eV_per_angstrom": 0.1, "dopants": {"Na": {"effective_coordination_number": 4.59, "oxygen_bond_angstrom": 2.387, "share_of_its_oxygens_on_Si": 0.75, "share_of_its_oxygens_on_Hf": 0.38}, "Tb": {"effective_coordination_number": 5.77, "oxygen_bond_angstrom": 2.285, "share_of_its_oxygens_on_Si": 0.6, "share_of_its_oxygens_on_Hf": 0.6}}, "Si_O_Si_bridges": 45, "oxygens_on_one_Si": 8, "O_O_bonds": 0}, "structure_from_the_learned_potentials": {"cell_angstrom": [10.5, 10.5, 29.0], "elements": "O Si O Si O O O O O O Si O Si O O O O Si O Si O O O Si O O Si O O O O Si Si Si O O Si O Si O O O O O O O Si Si Si O Si O Si Si O Si O O O O Si O Si Si O O O O O O Si O O Hf O O Hf Hf Hf Hf O Hf O O Hf O Hf Hf Hf Hf O Hf O O O Hf O O Hf Hf O O O O O O O O O O O Hf Hf O O O O O Hf O Hf Hf O Hf Hf O O O Hf O O O O O O O Hf O O O O O O O O Na Na O O Na Tb O Na O O Na Na Tb", "tags": "01110011101001001010010001100110000011100011000111010000011110111111101121121222211212222111122112211222212212121121222121121112222112111112121111111111111111", "positions_angstrom": [[3.092, 1.121, 7.863], [1.095, 8.983, 10.692], [5.045, 6.085, 10.397], [7.221, 10.43, 10.844], [2.183, 6.984, 6.071], [3.866, 6.94, 8.112], [1.678, 2.162, 9.948], [10.2, 8.385, 9.989], [4.666, 1.425, 13.862], [9.058, 6.115, 8.781], [6.044, 1.133, 13.201], [5.565, 9.463, 7.704], [1.804, 0.98, 8.828], [0.19, 5.965, 10.837], [3.583, 2.873, 6.049], [0.832, 9.074, 6.71], [9.768, 2.948, 10.631], [8.568, 6.41, 7.27], [1.83, 10.053, 9.685], [7.041, 9.083, 8.266], [3.903, 4.361, 8.346], [0.386, 7.7, 16.196], [1.005, 6.893, 8.383], [4.42, 4.039, 6.831], [9.868, 6.897, 6.381], [5.603, 6.896, 12.93], [8.368, 9.853, 13.409], [9.535, 0.22, 5.702], [8.294, 2.97, 8.331], [0.794, 1.789, 12.502], [5.933, 0.355, 11.713], [8.001, 0.454, 6.235], [0.483, 0.132, 6.437], [3.167, 1.306, 6.258], [6.786, 10.088, 5.497], [8.024, 4.979, 6.648], [1.839, 5.89, 11.362], [5.228, 4.309, 12.302], [6.824, 3.899, 12.218], [7.524, 7.674, 7.512], [7.779, 2.079, 6.056], [0.487, 0.898, 7.883], [6.973, 9.108, 9.876], [7.688, 5.103, 12.801], [7.997, 10.326, 7.764], [5.934, 3.531, 7.038], [3.774, 6.914, 6.468], [8.318, 2.718, 9.924], [0.802, 2.784, 11.19], [7.071, 0.121, 14.04], [7.532, 3.424, 6.98], [3.168, 5.896, 12.418], [3.947, 5.738, 9.219], [5.308, 9.598, 6.107], [4.627, 8.132, 5.756], [0.841, 7.464, 6.859], [4.285, 0.281, 5.69], [7.825, 1.188, 10.079], [8.37, 9.852, 11.814], [0.717, 9.738, 12.069], [0.722, 0.332, 13.279], [4.343, 5.45, 6.004], [10.359, 6.821, 9.518], [4.742, 5.875, 12.057], [7.248, 3.705, 10.636], [1.971, 7.693, 11.161], [1.425, 4.148, 11.829], [2.568, 5.489, 9.974], [9.697, 0.135, 14.012], [1.712, 0.873, 5.625], [0.321, 6.359, 15.176], [6.993, 2.461, 12.943], [3.691, 3.048, 21.497], [6.509, 8.439, 18.113], [2.726, 2.684, 17.754], [8.891, 8.295, 23.451], [1.508, 8.388, 17.988], [10.188, 3.044, 23.079], [2.277, 8.296, 21.978], [4.94, 3.044, 23.081], [6.412, 10.044, 21.689], [6.529, 1.341, 18.287], [5.449, 2.979, 17.794], [8.94, 6.543, 21.493], [9.261, 10.013, 19.349], [8.891, 1.297, 23.451], [10.188, 6.543, 23.079], [10.189, 10.043, 23.08], [7.525, 1.294, 21.976], [9.166, 4.366, 16.428], [2.439, 8.465, 19.831], [3.895, 3.08, 19.342], [0.993, 6.574, 13.772], [8.94, 10.043, 21.494], [3.642, 8.297, 23.454], [6.573, 4.714, 18.038], [7.974, 3.021, 17.825], [3.642, 4.801, 23.455], [2.276, 4.797, 21.98], [3.976, 6.482, 19.34], [4.968, 8.339, 19.546], [0.832, 4.794, 23.501], [3.642, 1.297, 23.454], [8.892, 4.796, 23.452], [1.163, 6.546, 21.69], [10.364, 1.256, 19.648], [8.942, 3.044, 21.493], [6.085, 8.293, 23.499], [10.444, 2.86, 17.59], [6.413, 3.044, 21.69], [8.698, 5.754, 17.696], [4.939, 10.043, 23.08], [1.303, 1.344, 18.165], [7.818, 8.295, 19.705], [6.084, 1.294, 23.502], [7.403, 7.984, 16.376], [1.163, 3.044, 21.692], [1.163, 10.046, 21.691], [7.526, 4.794, 21.976], [7.829, 1.274, 19.841], [2.275, 1.296, 21.98], [9.327, 6.318, 19.506], [2.631, 10.12, 17.741], [7.525, 8.295, 21.976], [3.923, 10.085, 19.382], [0.616, 5.006, 16.049], [5.078, 1.308, 19.688], [3.691, 10.046, 21.496], [4.939, 6.544, 23.079], [6.412, 6.544, 21.689], [3.692, 6.547, 21.495], [7.771, 4.79, 19.83], [7.982, 10.197, 17.788], [0.834, 8.295, 23.503], [5.096, 4.762, 19.476], [2.502, 1.247, 19.854], [9.315, 3.025, 19.393], [2.686, 4.786, 19.866], [10.413, 4.731, 19.602], [0.834, 1.294, 23.503], [2.704, 6.809, 17.808], [6.084, 4.793, 23.501], [5.412, 10.17, 17.764], [0.095, 10.119, 17.648], [9.234, 5.877, 14.932], [9.894, 5.13, 12.775], [3.611, 0.544, 15.602], [10.319, 8.082, 19.132], [1.804, 0.033, 14.371], [2.412, 8.252, 13.45], [9.195, 9.17, 16.064], [8.464, 8.381, 14.012], [1.604, 4.686, 17.912], [5.679, 6.569, 17.886], [7.133, 4.718, 15.976], [3.304, 3.113, 13.137], [7.284, 6.922, 10.994], [7.161, 6.518, 14.593]]}, "structure_after_r2SCAN": {"cell_angstrom": [10.5, 10.5, 29.0], "elements": "O Si O Si O O O O O O Si O Si O O O O Si O Si O O O Si O O Si O O O O Si Si Si O O Si O Si O O O O O O O Si Si Si O Si O Si Si O Si O O O O Si O Si Si O O O O O O Si O O Hf O O Hf Hf Hf Hf O Hf O O Hf O Hf Hf Hf Hf O Hf O O O Hf O O Hf Hf O O O O O O O O O O O Hf Hf O O O O O Hf O Hf Hf O Hf Hf O O O Hf O O O O O O O Hf O O O O O O O O Na Na O O Na Tb O Na O O Na Na Tb", "tags": "01110011101001001010010001100110000011100011000111010000011110111111101121121222211212222111122112211222212212121121222121121112222112111112121111111111111111", "positions_angstrom": [[3.092, 1.121, 7.863], [1.102, 8.976, 10.686], [5.128, 6.076, 10.333], [7.313, 10.436, 10.798], [2.183, 6.984, 6.071], [3.866, 6.94, 8.112], [1.687, 2.143, 9.949], [10.207, 8.358, 10.009], [4.648, 1.487, 13.672], [9.058, 6.115, 8.781], [6.053, 1.159, 13.092], [5.565, 9.463, 7.704], [1.804, 0.98, 8.828], [0.25, 5.93, 10.795], [3.583, 2.873, 6.049], [0.832, 9.074, 6.71], [9.807, 3.045, 10.628], [8.568, 6.41, 7.27], [1.816, 10.056, 9.68], [7.041, 9.083, 8.266], [3.903, 4.361, 8.346], [0.899, 7.284, 15.667], [1.005, 6.893, 8.383], [4.42, 4.039, 6.831], [9.868, 6.897, 6.381], [5.788, 6.862, 12.855], [8.289, 9.802, 13.408], [9.535, 0.22, 5.702], [8.294, 2.97, 8.331], [0.679, 1.759, 12.492], [6.008, 0.446, 11.582], [8.001, 0.454, 6.235], [0.483, 0.132, 6.437], [3.167, 1.306, 6.258], [6.786, 10.088, 5.497], [8.024, 4.979, 6.648], [1.855, 5.949, 11.529], [5.284, 4.295, 12.254], [6.847, 3.84, 12.117], [7.524, 7.674, 7.512], [7.779, 2.079, 6.056], [0.487, 0.898, 7.883], [6.994, 9.117, 9.865], [7.764, 5.046, 12.594], [7.997, 10.326, 7.764], [5.934, 3.531, 7.038], [3.774, 6.914, 6.468], [8.39, 2.684, 9.9], [0.841, 2.77, 11.19], [6.983, 0.087, 13.972], [7.532, 3.424, 6.98], [3.329, 5.946, 12.442], [3.947, 5.738, 9.219], [5.308, 9.598, 6.107], [4.627, 8.132, 5.756], [0.841, 7.464, 6.859], [4.285, 0.281, 5.69], [8.095, 1.111, 10.072], [8.362, 9.781, 11.818], [0.716, 9.714, 12.082], [0.664, 0.315, 13.27], [4.343, 5.45, 6.004], [10.375, 6.792, 9.519], [4.865, 5.885, 11.985], [7.196, 3.54, 10.557], [2.02, 7.74, 11.166], [1.509, 4.077, 11.849], [2.628, 5.536, 10.09], [9.643, 0.057, 14.009], [1.712, 0.873, 5.625], [0.63, 5.965, 14.671], [7.061, 2.454, 12.933], [4.059, 2.612, 21.1], [6.896, 8.003, 17.828], [3.119, 2.218, 17.303], [9.259, 7.858, 23.055], [1.927, 7.953, 17.6], [10.556, 2.607, 22.683], [2.645, 7.859, 21.582], [5.308, 2.607, 22.685], [6.78, 9.607, 21.293], [6.91, 0.904, 17.896], [5.818, 2.544, 17.401], [9.308, 6.106, 21.097], [9.644, 9.607, 18.984], [9.259, 0.86, 23.055], [10.556, 6.106, 22.683], [10.557, 9.606, 22.684], [7.893, 0.857, 21.579], [9.536, 3.903, 15.952], [2.797, 8.034, 19.429], [4.257, 2.642, 18.931], [1.092, 6.312, 13.172], [9.308, 9.606, 21.098], [4.01, 7.86, 23.058], [6.954, 4.252, 17.653], [8.348, 2.568, 17.408], [4.01, 4.364, 23.059], [2.644, 4.36, 21.583], [4.352, 6.019, 18.946], [5.331, 7.884, 19.206], [1.2, 4.358, 23.105], [4.01, 0.86, 23.058], [9.259, 4.359, 23.056], [1.531, 6.109, 21.294], [10.73, 0.871, 19.248], [9.31, 2.608, 21.097], [6.453, 7.856, 23.103], [10.832, 2.496, 17.184], [6.781, 2.607, 21.294], [9.264, 5.19, 17.317], [5.307, 9.606, 22.684], [1.655, 0.924, 17.76], [8.212, 7.882, 19.372], [6.452, 0.857, 23.106], [8.009, 7.433, 16.292], [1.53, 2.608, 21.296], [1.531, 9.609, 21.295], [7.894, 4.357, 21.58], [8.201, 0.851, 19.452], [2.643, 0.859, 21.583], [9.749, 5.864, 19.128], [3.032, 9.684, 17.344], [7.893, 7.858, 21.58], [4.306, 9.653, 18.99], [1.006, 4.542, 15.376], [5.452, 0.88, 19.294], [4.059, 9.609, 21.099], [5.307, 6.107, 22.683], [6.78, 6.107, 21.292], [4.059, 6.11, 21.099], [8.162, 4.36, 19.42], [8.376, 9.788, 17.426], [1.201, 7.858, 23.107], [5.483, 4.315, 19.094], [2.87, 0.828, 19.442], [9.688, 2.636, 18.991], [3.06, 4.338, 19.43], [10.828, 4.293, 19.316], [1.201, 0.857, 23.107], [3.093, 6.358, 17.404], [6.452, 4.356, 23.105], [5.809, 9.709, 17.423], [0.507, 9.688, 17.329], [9.52, 5.615, 14.588], [9.857, 4.81, 12.408], [3.728, 0.625, 15.418], [10.688, 7.619, 18.662], [1.712, 0.02, 14.413], [2.482, 8.275, 13.368], [9.641, 8.743, 15.761], [8.412, 8.294, 13.907], [1.979, 4.255, 17.374], [6.049, 6.133, 17.489], [7.506, 4.308, 15.63], [3.351, 3.309, 13.154], [7.438, 7.136, 11.157], [7.351, 6.257, 14.464]]}, "notes_on_the_results": {"known_limit": "Where our DFT code holds a lanthanide's 4f shell in the core, it uses pslibrary's PAW files with an added f projector. That projector was set by agreement with VASP, so a repeat in VASP isn't wholly independent. "}, "run_times": ["melt and quench of 2 cells with the learned potential PET-MAD, 64 runs (158 atoms): 2,491 to 6,196 s each on 4 vCPUs (AMD EPYC, Intel Xeon).", "r²SCAN relaxation in our DFT code, 127 runs (158 atoms): 100 to 1,220 s each on 16 vCPUs (AMD EPYC, Intel Xeon).", "HSE06 single point in our DFT code, 4 runs (158 atoms): 748 to 918 s each on 16 vCPUs (Intel Xeon)."]}